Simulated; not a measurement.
{"formula": "VCrAl", "space_group": "P3m1", "property": "magnetocrystalline anisotropy and orbital moments", "method": {"name": "r²SCAN with spin–orbit coupling, in the projected form, by second variation, summed by tetrahedra", "program": "dft", "known_error": "On 20 ferromagnetic metals in our tests, given their measured structures and orders, it had the measured easy direction for 16 and the anisotropy constant within a factor of two for 10, but another order can reverse its sign. r²SCAN has no unique form for spins that can tilt. On 60 random magnets with small cells, in the DFT code but with smearing, older PAW data and coarser k-meshes, the spin–orbit part in its multicollinear form, which we trust less, differed from the projected form's by a median of 21%, and had the other sign for 6. In the projected form, second variation came within 10% of self-consistent runs for 56 of the 58 of those that had both."}, "notes": ["In the calculated order, spins are opposed in all of the Cr–V pairs at 2.54 Å and in all of the Cr–Cr pairs at 2.63 Å. The real crystal's pattern can be another.", "The anisotropy is for 0 K, and includes the dipolar energy. We haven't tested the orbital moments against measurements.", "The remaining notes are on the crystal's structure and ground state.", "r²SCAN can give a metal moments that are too large, or that the real one lacks, and can choose the wrong order."], "structure": {"cell": {"a": 4.248, "c": 2.627}, "sites": [["V", "1a", 0, 0, 0], ["Cr", "1b", "1/3", "2/3", 0.2475], ["Al", "1c", "2/3", "1/3", 0.6141]], "relaxed_in": "r²SCAN", "starting_structure": "a calculated one from the Alexandria database"}, "values": {"anisotropy_constant_MJ_per_m3": -0.11, "anisotropy_energy_meV_per_magnetic_atom": -0.014, "easy_plane_at_right_angles_to": "c", "direction_is_clear_of_the_k_point_error": true, "orbital_moments_μB": {"spins along c": {"V": -0.017, "Cr": -0.008}, "spins along a": {"V": -0.016, "Cr": -0.011}}}, "ground_state": {"method": "r²SCAN", "program": "dft", "energy_above_hull_meV_per_atom": null, "magnetic_order": "antiferromagnetic"}, "notes_on_the_results": {"notes": ["Spin–orbit coupling is added to the collinear state by second variation. In r²SCAN the spin moments within atomic spheres are V ±1.42, Cr ±2.08 μB. The magnetic atoms are taken to be those of V and Cr.", "The spins lie in the plane at right angles to c. Along c they cost 0.0144 meV per magnetic atom more, so K = −0.112 MJ/m³, to within about 0.008 from the k-points and how they are summed.", "In meV per magnetic atom, the energy along a less that along c is made of −0.0069 from spin–orbit coupling in second variation with smearing, +0.0021 from removing the smearing and −0.0096 from the dipolar fields between the atoms (without a sample's shape). Half the change in each element's spin–orbit energy is V −0.0087, Cr +0.0017, Al +0.0001. That splits what two elements cause together equally between them, and would add up to the first part if second order were exact.", "Orbital moments are means over a site's atoms, projected on orthogonalised (Löwdin) atomic orbitals, in second variation, and positive where parallel to the atom's spin.", "The dipolar part is summed over the spin density of the run without spin–orbit coupling. It leaves out each atom's field on itself, taking an atom to be all the points that lie nearest to it. With touching spheres as the atoms, it would be −0.0094 meV per magnetic atom, in place of −0.0096.", "In its projected form, r²SCAN sees the spin density only along the direction that is being tested, so a tilt of the spins away from that direction has no exchange field.", "The finest k-mesh has 4,200 points. The directions' energies are summed on it by tetrahedra, which have no smearing but converge more slowly with the k-mesh. The density, the spin and orbital moments and the elements' shares have a Gaussian smearing of 0.1 eV. The PAW data and the cutoff, of 528 eV, are the defaults of the DFT code.", "The remaining notes are on the crystal's structure and ground state.", "The energy above the hull isn't given."]}, "run_times": {"this_property": ["r²SCAN single point (6 atoms, 525 k-points, spin-polarised): 35 s on 4 vCPUs (Intel Xeon).", "NumPy and SciPy, dipolar sum over the spin density: 5 s on 4 vCPUs (Intel Xeon).", "r²SCAN single point with force-theorem magnetic anisotropy, continued from the converged state (6 atoms, 525 k-points, 4,200-point k-mesh for the non-self-consistent bands, spin-polarised): 3.9 min on 4 vCPUs (Intel Xeon).", "Together these used 18 vCPU-minutes."]}}